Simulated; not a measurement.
{"what": "Modifying a surface, as before an etch: added F, on bare Mo(110)", "coverage": "3 F atoms in the cell, which is 3.6 per nm², or 1/4 for each (1×1) cell of the unreconstructed face", "series": "The coverage changes, through 1, 3, 4, 6, 9, 12, 18 and 24 in the cell.", "method": "Plane-wave PAW DFT in our DFT code, with a smooth cutoff centred on 570 eV, a shifted 4×4 mesh, a dipole correction, and Gaussian smearing of 0.2 eV, extrapolated to zero. Slabs and gases were relaxed in r²SCAN+rVV10. RPBE and rev-vdW-DF2 are single points on the r²SCAN+rVV10 structures and lattice, and of those only rev-vdW-DF2 has dispersion. The cell keeps the untreated lattice, so a modified layer can be strained. Energies have no zero-point, thermal or spin–orbit terms, and none is a barrier. Each slab's energy had a search for lower electronic states, spin-polarised ones included. Each gas is the lowest of a few shapes, in each functional's own lowest spin, which needn't be the measured ground state.", "starting_surface": "Mo₆₀, over 83.9 Å². The slab was cut from the bulk crystal, with 5 atomic layers. The lowest 2 are held at the bulk's places.", "search": "Basin hopping with short anneals, on the learned potentials PET-MAD-XS and PET-MAD-S (1.6), which have no spin, tried 7,072 structures, with the added atoms on the surface, in its bonds and beneath it. The lowest structures with other added elements were also tried here, first on a learned potential. The surface's own atoms could move, but none was added or lost. A structure didn't count if a molecule had come off, if two like added atoms had bonded, if one lay among the held atoms, or if it stood over 6 Å above the starting top. DFT calculated 16 of them and relaxed 12, with PET-MAD-S choosing the optimiser's steps. DFT ranked them without spin, apart from the few that had a search for lower states. The lowest in this cell needn't be the real surface's form, nor one that it can reach.", "known_errors": "This kind's check against measurements passed for structures, and missed for energies and levels. In r²SCAN+rVV10, 25 bond lengths of adatoms on metals, Si and Ge were off by a mean 1.3% (0.03 Å), and the commonest site was right in all 30 layers, though for I on Ni(100) the lowest structure was a rebuilt one, and not the measured overlayer. It overbound H, O, Cl and I on metals by a mean 12% of the bond to the free atom (0.41 eV in 14 cases, against a mark of 8%), and by 28% in the four with a halogen. On those 14, rev-vdW-DF2 erred by 12% and RPBE by 5%. They take the lowest calculated coverage, which can be below the measured one. In r²SCAN+rVV10, eight changes of a work function, ionisation energy or electron affinity were off by a mean 38% (0.51 eV, against a mark of 25%), and 11 of 12 measured signs were right. The largest error was 87% (2.6 eV), for O on diamond, where the search found a rebuilt layer that the real surface needn't have. Against nine measured enthalpies of reactions among main-group gases, the bare electronic energies were off by a mean 2% (0.16 eV) in r²SCAN+rVV10, 8% in RPBE, 5% in rev-vdW-DF2 and 2% in HSE06. Against four of tungsten's fluorides, which also lack spin–orbit coupling, r²SCAN+rVV10 overbound by a mean 7% (0.9 eV). Removal energies haven't been checked against measurements, and aren't etch rates. They can jump by several eV between coverages, with how well the hole heals. Of about 1,600 whose remaining atoms another calculation also reached, a fifth were over 10% lower with the rest in its lowest known form. RPBE's removal energies can be far below the others'. In one test each on Si, TiN and HfO₂, relaxing the slabs in RPBE at its own volume raised them by 1, 5 and 19% (up to 0.65 eV), which closed under a fifth of that difference. A second search, twice as hard and from another seed, ended over 0.05 eV a cell above or below the first in 3 of 78 plain overlayers, and in 33 of 76 rebuilt layers. Those 33 differed by a median 3% of the mean reaction energy (0.04 eV), and four by over 10%. On the same structures and one k-point, VASP differed from our DFT code by a mean 0.7% in both 173 reaction energies (0.01 eV) and 100 removal energies (0.03 eV). We relaxed two coverages of F on this face again in r²SCAN+rVV10, on a slab with two more free layers. That moved their mean energies from F₂ by under 1%, and their changes of the work function by at most 0.07 eV (3%).", "lowest_structure_in_r²SCAN+rVV10": "The added atoms lie on the surface, and break none of its back bonds.", "reaction_energies_eV (negative is downhill)": [{"reaction": "1/2 F₂(g) → F(surface)", "mean_from_the_starting_surface": {"r²SCAN+rVV10": -4.37, "RPBE": -3.69, "rev-vdW-DF2": -4.08}, "methods_on_its_sign": "they agree", "mean_from_1_to_3_in_the_cell": {"r²SCAN+rVV10": -4.4, "RPBE": -3.73, "rev-vdW-DF2": -4.12}}, {"reaction": "F(g) → F(surface)", "mean_from_the_starting_surface": {"r²SCAN+rVV10": -5.23, "RPBE": -4.67, "rev-vdW-DF2": -5.26}, "methods_on_its_sign": "they agree"}, {"reaction": "HF(g) → F(surface) + 1/2 H₂(g)", "mean_from_the_starting_surface": {"r²SCAN+rVV10": -1.55, "RPBE": -0.99, "rev-vdW-DF2": -1.37}, "methods_on_its_sign": "they agree"}], "taking_off_an_atom": {"about": "The energy to take one atom of the surface into the gas, alone or with ligands from within 5 Å. PET-MAD-S ranked up to 12 unlike atoms that have enough within that reach, mostly with only their own and the nearest others, and DFT relaxed what the easiest of those left behind. That had no further search, so each value is an upper bound on its reaction's energy in this cell. A lone atom was taken from a modified site. Bonds and moves are net changes, since a like atom can drop into the hole. Only these products were tried.", "from_this_surface": [{"leaves_as": "Mo(g)", "its_unpaired_electrons_in_r²SCAN+rVV10": 6, "energy_eV": {"r²SCAN+rVV10": 7.1, "RPBE": 6.49, "rev-vdW-DF2": 7.76}, "methods_on_the_sign": "they agree", "bonds_cut": {"Mo–Mo": 6, "Mo–F": 1}, "atoms_tried": 2, "largest_move_of_the_rest_Å": 0.22, "with_the_rest_in_its_lowest_known_form": {"about": "Another calculation reached a lower structure of the remaining atoms, by taking MoF₆ off the surface with added F (9 in the cell). Getting there from this one may take several hops, which weren't calculated.", "energy_eV": {"r²SCAN+rVV10": 6.76, "RPBE": 6.05, "rev-vdW-DF2": 7.43}}}], "from_the_starting_surface": [{"leaves_as": "Mo(g)", "its_unpaired_electrons_in_r²SCAN+rVV10": 6, "energy_eV": {"r²SCAN+rVV10": 7.62, "RPBE": 7.07, "rev-vdW-DF2": 8.24}, "methods_on_the_sign": "they agree", "bonds_cut": {"Mo–Mo": 6}, "atoms_tried": 1, "largest_move_of_the_rest_Å": 0.08}]}, "the_modified_layer": {"about": "All in r²SCAN+rVV10, as means over each group. For the surface's own atoms, two numbers are the values before and after the modification. Bonds are judged by distance. A back bond joins two of the starting surface's atoms, other than H and terminal groups, and counts as broken once it's 25% longer or another atom has gone into it. ICOHP (more negative for a stronger covalent bond, and not a bond energy) and the bond order ICOBI come from our DFT code's own, still provisional projection, and compare only between bonds of the same elements. Bader's charges are left out where their basins are in doubt. Löwdin's depend on the projection, and show only trends.", "added_atoms": [{"atoms": "3 F, bonded to 3 Mo", "height_over_those_Å": 1.42, "Bader_charge_e": -0.76, "Löwdin_charge_e": -0.5, "F–Mo": {"length_Å": 2.235, "range_Å": [2.13, 2.29], "ICOHP_eV": -1.87, "ICOBI": 0.2}}], "lowest_and_highest_added_atom_over_the_starting_top_Å": [1.47, 1.47], "mean_distance_to_the_nearest_like_added_atom_Å": {"F": 5.45}, "the_surface's_atoms": [{"atoms": "9 Mo, bonded to 1 F of the added atoms", "rise_Å": 0.05, "Bader_charge_e": [-0.07, 0.17], "change_of_Löwdin_charge_e": 0.16, "back_bonds_an_atom": {"before": 6.0, "kept": 6.0}, "kept_back_bonds": {"to": "Mo", "length_Å": [2.695, 2.713], "ICOHP_eV": [-2.27, -2.18], "ICOBI": [0.627, 0.601]}}], "broken_back_bonds_in_the_cell": 0}, "levels_eV": {"work_function_before_and_after": {"r²SCAN+rVV10": [4.66, 4.66], "RPBE": [4.38, 4.4], "rev-vdW-DF2": [4.78, 4.81]}, "its_change": {"r²SCAN+rVV10": 0.0, "RPBE": 0.02, "rev-vdW-DF2": 0.03}}, "other_structures": {"others_that_r²SCAN+rVV10_relaxed_to_within_0.01_to_0.2_eV_a_cell": 7, "some_with_other_sites_or_bonds (which needn't be the next lowest)": [{"r²SCAN+rVV10_energy_above_this_one_eV_a_cell": 0.2, "added_atoms": "3 F bonded to 2 Mo. Broken bonds of the surface's own: 0."}]}, "structure": {"about": "Relaxed in r²SCAN+rVV10, in Cartesian Å, and without its 36 deepest atoms.", "cell": [[10.428, 0.0, 0.0], [-3.792, 8.044, 0.0], [0.0, 0.0, 28.0]], "added": ["F -0.33 0.71 12.27", "F 5.36 3.39 12.27", "F 0.62 6.07 12.27"], "others": ["Mo 7.15 3.28 10.86", "Mo 2.41 5.96 10.86", "Mo 1.47 0.60 10.86", "Mo 5.24 7.29 10.86", "Mo -0.45 4.61 10.86", "Mo 4.29 1.93 10.86", "Mo 9.42 2.14 10.85", "Mo -0.06 7.50 10.85", "Mo 4.68 4.82 10.85", "Mo -2.81 5.97 10.75", "Mo 1.93 3.28 10.75", "Mo 6.67 0.60 10.75", "Mo 8.07 1.33 8.69", "Mo -1.41 6.69 8.69", "Mo 3.33 4.01 8.69", "Mo 0.48 2.66 8.69", "Mo 1.42 8.03 8.69", "Mo 6.16 5.34 8.69", "Mo 5.68 2.69 8.69", "Mo 0.00 0.01 8.69", "Mo 0.95 5.37 8.69", "Mo -1.89 4.01 8.65", "Mo 3.80 6.69 8.65", "Mo 2.85 1.32 8.65"]}, "run_times": ["r²SCAN+rVV10 relaxation of the starting surface in our DFT code, with other functionals' single points (60 atoms): 2,404 s on 16 vCPUs (AMD EPYC).", "r²SCAN+rVV10 relaxations of a gas in our DFT code, with other functionals' single points, 5 runs (1 to 2 atoms): 29 to 1,851 s each on 8 vCPUs (AMD EPYC).", "relaxations with the treatment undone, on the learned potential PET-MAD-S (1.6): 23 s on 32 vCPUs (Intel Xeon).", "r²SCAN+rVV10 relaxations of the surfaces that products leave behind, in our DFT code, with other functionals' single points, 2 runs (59 to 62 atoms): 1,392 to 2,927 s each on 32 vCPUs (AMD EPYC, Intel Xeon).", "basin hopping on the learned potentials PET-MAD-XS and PET-MAD-S (1.6), 2 runs (63 atoms): 437 to 558 s each on 16 vCPUs (AMD EPYC, Intel Xeon).", "r²SCAN+rVV10 relaxations of a coverage's candidates in our DFT code, with other functionals' single points (63 atoms): 5,566 s on 32 vCPUs (AMD EPYC).", "relaxations with a learned potential, and not DFT (63 atoms): 1 s on one shared H100."]}